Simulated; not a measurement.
{"defect": "N in place of O", "place": "1.2 Å into the amorphous SiO₂ from interface 2, the N face, (000-1), of GaN under SiO₂", "stack": "SiO₂ on the polar faces of GaN", "series": ["N on the O site of amorphous SiO₂ in a stack of SiO₂ on the polar faces of GaN, by its depth at interface 2, the N face, (000-1), of GaN under SiO₂"], "model": "The clean cell has 266 atoms and is 11.5 × 11.5 Å in the plane. It repeats 12 Å of GaN and 13 Å of amorphous SiO₂, with no vacuum. In the plane the GaN has r²SCAN's lattice constant (a = 3.184 Å). The film is one small, fully bonded network of about 2.3 g/cm³, which stands in for the glass. Interface 1 has 12 Ga–O bonds to the film. Interface 2 has seven N–Si and four N–Ga bonds to the film, with four Ga atoms in the film beside it. Both faces' bonding was chosen by counting electrons, to fill every bond and to offset the crystal's polarisation. The cell has one threefold Ga atom and three threefold O atoms. The cell is one of 48 networks that were annealed by switching bonds under a model of springs, with six H atoms on chosen sorts of site. The learned potential PET-MAD relaxed the lowest, and r²SCAN chose among eight for a low energy, a clean gap, a small field in the channel and a usual density. The cell was aged until 47 anneals and pushes with PET-MAD proposed nothing that r²SCAN put 0.01 eV lower. r²SCAN then relaxed its atoms and its period. A real interface has many local structures, and this is only one.", "method": "Plane-wave PAW DFT in our DFT code, with waves that fade out about a cutoff of 510 eV and end at 561, the one k-point (¼, ¼, ¼) and 0.01 eV of Gaussian smearing. The meta-GGA r²SCAN and the screened hybrid HSE06 each relaxed all the atoms, at a fixed lattice. The learned potential PET-MAD, which knows no charge, relaxed 102 starts near this site and proposed 14 forms. Rough neutral single points, and then the relaxed states' orbitals, suggested which charges could be stable with the Fermi level between about -1.1 and 4.8 eV on HSE06's scale below. No charge past ±4 was tried, nor past ±2 in a cell that differs from the clean one only by an O atom or an added H. r²SCAN relaxed the likeliest forms, and some that were built by rule, with the charge +3, +2, +1, 0 or −1. In each charge that it held, it also relaxed any new form among the lowest two that another learned potential found from those forms and 32 or more distortions. That search had two rounds, whose starts and forms are counted together, repeats included. The second had more and other distortions, and handed up to twice as many forms to r²SCAN. HSE06 relaxed the lowest of them and further starts, with the charge +3, +2, +1, 0 or −1. Each charge's lowest state was then solved again, in every functional, with a free spin and a search for lower electronic states. A charge counts only if it stays at the defect. Its periodic images are removed by this study's own solution of Komsa and Pasquarello's model, with a Gaussian charge and a fitted dipole between layers of calculated permittivity, lined up at the far atoms. As a check, HSE06 relaxed each state again in a cell of twice the area, without that search. A layer's band edges are calculated apart, in the same functional on a k-mesh, and lined up by the potential at its inner atoms. They are the bulk material's, and lack a thin layer's confinement, though a monolayer's are those of the lone sheet. A crystal's have r²SCAN's shift from spin–orbit coupling, which nothing else has, and a glass's lie in the tails of its bands. No energy has vibrations or temperature.", "known_errors": "Against 10 measured levels of dangling bonds at Si and SiC under SiO₂, HSE06 was 0.58 eV off on average (28% of the gap). That failed our check, as it did no better between like cases than predicting no change. On Si its +1/0 levels were on average 0.31 eV too low (28%), and its 0/−1 levels 0.13 eV too high (12%). On SiC those of a C adatom over a second-layer C, which may not be the measured centre, were 2.01 eV too high (62%). On the hollow site, which was tried afterwards, its +1/0 level was 0.43 eV too low (13%), and its 0/−1 level 0.92 eV too high (28%). Against 46 measured levels of main-group defects in bulk crystals, placed in the middle of such stacks' channels, HSE06 gave a value for 43, and was 0.13 eV off on average (7% of the gap). That missed our marks, but beat predicting no change between like cases. Against 24 measured levels of transition metals placed likewise, HSE06 was 0.18 eV off on average (13% of the gap). That passed our check. Against 9 measured levels in insulators, which are less surely assigned, HSE06 gave a value for 7, and was 0.54 eV off on average (8% of the insulator's calculated gap), mostly too low. That missed our marks, but beat predicting no change between like cases. Against 36 measured valence offsets at insulators, HSE06 was 0.73 eV off on average (36% of their size), mostly too low. That missed our marks, but beat predicting no change between like cases. HSE06's isotropic hyperfine couplings were a median of 22% from 9 measured ones. That missed our marks, but beat predicting no change between like cases. This stack's HSE06 barrier for holes from GaN into amorphous SiO₂, at its (0001) face, is 1.16 eV (53%) under the median of 4 laboratories' measurements, which span 1.4 eV. This stack's HSE06 barrier for holes from GaN into amorphous SiO₂, at its (000-1) face, is 1.60 eV (60%) under the median of 2 laboratories' measurements, which span 1.1 eV. This stack's HSE06 barrier for electrons from GaN into amorphous SiO₂, at its (0001) face, is 0.31 eV (11%) over one laboratory's measurement. This stack's HSE06 barrier for electrons from GaN into amorphous SiO₂, at its (000-1) face, is 1.10 eV (52%) over one laboratory's measurement. A 4×4 k-mesh moved r²SCAN's formation energies of seven defects by up to 0.03 eV (about 1%) in a stack on Si that is 12 Å wide, and a Si vacancy's by 0.18 eV (about 5%) in one of 11 Å. The search for forms had one round unless the method says two, and it can miss a lower one, above all in a glass. After one round, a harder search put some charge over 0.1 eV lower in r²SCAN in 18 of 70 random defects, by 0.55 eV on average (19% of those formation energies) and up to 1.3. After two, a third round did so in 8 of 50 others, by 0.47 eV on average (23% of those formation energies) and up to 1.0. A state with fewer than two unpaired electrons had our DFT code's light search for lower electronic states, and its standard one lowered none of 180 such states. In 139 defects, VASP's r²SCAN levels on the same structures differed by 0.02 eV on average (0.8% of the first layer's HSE06 gap).", "notes": ["In HSE06 these atoms have left their sites in the clean stack, by up to 1.9 Å: in charge +3, +2 and +1, N267 and O170. The energies and levels of such a charge include that rearrangement.", "A cell of twice the area moves HSE06's energy of charge +3 by -0.39 eV, +2 by -0.36 eV and +1 by -0.35 eV, so the values aren't converged to better than that.", "The defect may have further levels in its own layer's wider gap, since a charge whose orbital lies in the bands of GaN can't be kept on it here.", "At a level outside the gap of GaN, one of the two charges would in time give its carrier to those bands. It stays at the defect here, since this thin cell's gap is wider or its own atoms hold it."], "conventions": "Edges, levels and orbitals count from each functional's own valence edge of GaN, where that layer comes nearest to the defect. A formation energy has the Fermi level there, and exchanges atoms with N₂ molecules and O₂ molecules. Atoms keep their numbers in the clean stack. The near atoms' places count from the defect's centre, with z across the layers. Each is at its periodic image nearest that, so a bond may cross the cell's edge. An IAO charge is an atom's charge in our DFT code's intrinsic atomic orbitals. A distortion includes any shift of whole layers against each other, which so small a cell can exaggerate.", "the_site_in_the_clean_stack_in_HSE06": {"atoms": [{"atom": "O246", "bonds_angstrom": ["Si 1.622", "Si 1.632"], "bond_angles_degrees": [127.7], "iao_charge": -0.9}]}, "band_edges_eV": {"HSE06": {"GaN": {"valence": 0.0, "conduction": 3.21}, "amorphous SiO₂": {"valence": -1.05, "conduction": 6.42}}, "HISS": {"GaN": {"valence": 0.0, "conduction": 4.06}, "amorphous SiO₂": {"valence": -1.29, "conduction": 7.25}}, "TASK": {"GaN": {"valence": 0.0, "conduction": 3.11}, "amorphous SiO₂": {"valence": -0.88, "conduction": 7.61}}, "r²SCAN": {"GaN": {"valence": 0.0, "conduction": 2.36}, "amorphous SiO₂": {"valence": -0.76, "conduction": 5.61}}, "G₀W₀ from HSE06, in the bulk crystal, on HSE06's scale, with no like correction to the defect's levels": {"known_error": "G₀W₀'s edges aren't shown to be better than the hybrids'. It has no vertex terms or vibrations, its gap of Si is 1.41 eV, or 26% over the 1.12 measured at room temperature, and a start from r²SCAN made seven crystals' gaps 6 to 15% narrower.", "GaN": {"valence": -0.8, "conduction": 3.11}}}, "lowest held charges as the Fermi level rises through the gap of GaN": {"HSE06": ["+2", "+1", "−1"], "HISS": ["+2", "+1", "−1"], "TASK": ["+2", "+1", "−1"], "r²SCAN": ["+2", "+1", "−1"]}, "charge_transition_levels": [{"charges": "+3/+2", "eV": {"HISS": -0.55, "TASK": -1.07}, "against GaN": {"under the valence edge": ["HSE06", "HISS", "TASK"]}, "in_HSE06": {"both_charges_can_be_the_lowest": true, "mass_weighted_distortion_angstrom_root_u": 3.2, "note": "The two charges differ in their bonds, so the distortion and any relaxation energy include that rebonding, which may have a barrier.", "from the edges of GaN, eV": {"under_conduction": 3.88}, "from the edges of amorphous SiO₂, eV": {"over_valence": 0.38, "under_conduction": 7.09}, "at the fixed atoms of charge +3": {"vertical_level_eV": 0.79, "relaxation_energy_eV": 1.46}, "eV in a cell of twice the area": -0.64}}, {"charges": "+2/+1", "eV": {"HSE06": 0.47, "HISS": 0.72, "TASK": 0.03, "r²SCAN": 0.01}, "against GaN": {"in the gap": ["HSE06", "HISS", "TASK", "r²SCAN"]}, "in_HSE06": {"both_charges_can_be_the_lowest": true, "mass_weighted_distortion_angstrom_root_u": 2.1, "from the edges of GaN, eV": {"over_valence": 0.47, "under_conduction": 2.74}, "from the edges of amorphous SiO₂, eV": {"over_valence": 1.52, "under_conduction": 5.95}, "at the fixed atoms of charge +2": {"vertical_level_eV": 1.56, "relaxation_energy_eV": 1.09}, "at the fixed atoms of charge +1": {"vertical_level_eV": -0.2}, "eV in a cell of twice the area": 0.48}}, {"charges": "+1/0", "eV": {"HSE06": 2.66, "HISS": 2.88, "TASK": 1.82, "r²SCAN": 1.77}, "against GaN": {"in the gap": ["HSE06", "HISS", "TASK", "r²SCAN"]}, "in_HSE06": {"both_charges_can_be_the_lowest": false, "mass_weighted_distortion_angstrom_root_u": 11.7, "note": "The two charges differ in their bonds, so the distortion and any relaxation energy include that rebonding, which may have a barrier.", "from the edges of GaN, eV": {"over_valence": 2.66, "under_conduction": 0.55}, "from the edges of amorphous SiO₂, eV": {"over_valence": 3.71, "under_conduction": 3.76}, "eV in a cell of twice the area": 3.01}}, {"charges": "+1/−1", "eV": {"HSE06": 2.19, "HISS": 2.5, "TASK": 1.53, "r²SCAN": 1.5}, "against GaN": {"in the gap": ["HSE06", "HISS", "TASK", "r²SCAN"]}, "in_HSE06": {"both_charges_can_be_the_lowest": true, "mass_weighted_distortion_angstrom_root_u": 12.3, "note": "The two charges differ in their bonds, so the distortion and any relaxation energy include that rebonding, which may have a barrier.", "from the edges of GaN, eV": {"over_valence": 2.19, "under_conduction": 1.02}, "from the edges of amorphous SiO₂, eV": {"over_valence": 3.24, "under_conduction": 4.24}, "eV in a cell of twice the area": 2.38}}, {"charges": "0/−1", "eV": {"HSE06": 1.72, "HISS": 2.11, "TASK": 1.24, "r²SCAN": 1.23}, "against GaN": {"in the gap": ["HSE06", "HISS", "TASK", "r²SCAN"]}, "in_HSE06": {"both_charges_can_be_the_lowest": false, "mass_weighted_distortion_angstrom_root_u": 2.0, "from the edges of GaN, eV": {"over_valence": 1.72, "under_conduction": 1.49}, "from the edges of amorphous SiO₂, eV": {"over_valence": 2.76, "under_conduction": 4.71}, "at the fixed atoms of charge 0": {"vertical_level_eV": 2.48, "relaxation_energy_eV": 0.76}, "at the fixed atoms of charge −1": {"vertical_level_eV": 0.99, "relaxation_energy_eV": 0.72}, "eV in a cell of twice the area": 1.75}}], "U = E(q+1) + E(q−1) − 2E(q), in eV, by q": {"+2": {"HSE06": 1.14, "HISS": 1.27, "TASK": 1.1}, "+1": {"HSE06": 2.19, "HISS": 2.16, "TASK": 1.78, "r²SCAN": 1.76}, "0": {"HSE06": -0.94, "HISS": -0.77, "TASK": -0.58, "r²SCAN": -0.54}}, "charge_states": [{"charge": "+3", "formation_energy_eV": {"HSE06": 1.72, "HISS": 1.11}, "in_HSE06": {"net_spin_moment_mu_B": 0, "atoms": [{"atom": "N267", "bonds_angstrom": {"N6": 1.248, "Si179": 1.869, "Si209": 1.95}, "bond_angles_degrees": [116.5, 118.7, 121.0], "iao_charge": -0.27}, {"atom": "N6", "bonds_angstrom": {"N267": 1.248, "Ga21": 2.029, "Ga22": 2.101}, "bond_angles_degrees": [103.6, 111.4, 131.1], "iao_charge": -0.28, "iao_charge_in_the_clean_stack": -0.87}, {"atom": "Ga24", "bonds_angstrom": {"N12": 1.881, "N39": 1.886, "N11": 1.92}, "bond_angles_degrees": [115.4, 117.3, 119.7], "iao_charge": 0.89, "iao_charge_in_the_clean_stack": 0.84}, {"atom": "Si179", "bonds_angstrom": {"O249": 1.582, "O216": 1.593, "O164": 1.595, "N267": 1.869}, "bond_angles_degrees": [88.0, 99.2, 108.1, 112.2, 119.0, 122.6], "iao_charge": 1.76, "iao_charge_in_the_clean_stack": 1.71}, {"atom": "Ga169", "bonds_angstrom": {"O172": 1.795, "O171": 1.822, "N8": 1.949, "O251": 2.188}, "bond_angles_degrees": [75.1, 90.2, 101.6, 112.9, 127.5, 139.3], "iao_charge": 1.2, "iao_charge_in_the_clean_stack": 1.16}, {"atom": "O170", "bonds_angstrom": {"Si209": 1.586, "Si206": 1.656}, "bond_angles_degrees": [127.6], "iao_charge": -0.87, "iao_charge_in_the_clean_stack": -0.88}], "new_bonds_angstrom": {"N6–N267": 1.25, "Ga169–O251": 2.19, "O170–Si206": 1.66, "Si179–N267": 1.87, "Si209–N267": 1.95}, "broken_bonds_angstrom": {"N6–Ga24": 2.56, "N6–Si179": 2.73, "Ga169–O170": 2.78}, "largest_move_of_a_host_atom_angstrom": {"within 5 Å": 1.83, "beyond": 0.95}, "localised_orbitals": [{"eV": 0.33, "spin": "both", "filling": 0.0, "share_on_the_near_atoms": 0.9, "largest_shares": {"N267": 0.38, "N6": 0.31, "O164": 0.06}}], "included_correction_for_periodic_images_eV": 1.23, "near_atoms_angstrom": {"O170": [0.89, -0.91, -0.34], "Si209": [-0.51, -1.21, 0.34], "N267": [-1.06, 0.63, 0.63], "Si206": [1.97, 0.28, 0.05], "O160": [1.48, 1.65, -0.53], "N6": [-1.29, 1.01, 1.8], "Si179": [-1.81, 1.52, -0.83], "O162": [-1.64, -1.84, -0.52], "O249": [-0.81, 1.39, -2.05], "N5": [-0.28, -1.76, 1.96], "N11": [2.03, 0.42, 1.83], "O164": [-3.09, 0.59, -0.67], "Ga23": [1.55, -1.35, 2.6], "O251": [3.21, -0.77, -0.37], "Ga24": [1.0, 1.85, 2.59], "Ga21": [-1.7, -0.71, 2.79], "O216": [-1.85, 3.0, -0.24], "Ga169": [2.81, -2.9, -0.06], "N12": [1.15, 3.55, 1.78], "N8": [2.8, -2.62, 1.87], "Ga22": [-2.45, 2.6, 2.54], "O171": [1.63, -4.18, -0.61], "N39": [0.68, 1.73, 4.45], "O172": [4.57, -2.8, -0.43]}}, "change of HSE06's formation energy in a cell of twice the area, eV": -0.39}, {"charge": "+2", "formation_energy_eV": {"HSE06": 1.05, "HISS": 0.56, "r²SCAN": 2.33}, "in_HSE06": {"net_spin_moment_mu_B": 1, "atoms": [{"atom": "N267", "bonds_angstrom": {"N6": 1.367, "Si179": 1.814, "Si209": 1.869}, "bond_angles_degrees": [116.4, 119.5, 120.4], "iao_charge": -0.44}, {"atom": "N6", "bonds_angstrom": {"N267": 1.367, "Ga21": 2.006, "Ga22": 2.046, "Ga24": 2.068}, "bond_angles_degrees": [97.1, 105.2, 107.0, 107.9, 114.9, 125.1], "iao_charge": -0.47, "iao_charge_in_the_clean_stack": -0.87}, {"atom": "Si179", "bonds_angstrom": {"O249": 1.594, "O164": 1.596, "O216": 1.602, "N267": 1.814}, "bond_angles_degrees": [96.8, 102.1, 107.9, 109.1, 116.7, 121.1], "iao_charge": 1.75, "iao_charge_in_the_clean_stack": 1.71}, {"atom": "Ga169", "bonds_angstrom": {"O172": 1.795, "O171": 1.831, "N8": 1.949, "O251": 2.215}, "bond_angles_degrees": [75.1, 90.0, 101.5, 113.5, 125.2, 141.3], "iao_charge": 1.2, "iao_charge_in_the_clean_stack": 1.16}, {"atom": "O170", "bonds_angstrom": {"Si209": 1.599, "Si206": 1.66}, "bond_angles_degrees": [122.3], "iao_charge": -0.87, "iao_charge_in_the_clean_stack": -0.88}], "new_bonds_angstrom": {"N6–N267": 1.37, "Ga169–O251": 2.21, "O170–Si206": 1.66, "Si179–N267": 1.81, "Si209–N267": 1.87}, "broken_bonds_angstrom": {"N6–Si179": 2.77, "Ga169–O170": 2.68}, "largest_move_of_a_host_atom_angstrom": {"within 5 Å": 1.75, "beyond": 0.91}, "hirshfeld_spins": {"N267": 0.5, "N6": 0.2}, "hyperfine_couplings_MHz": [{"atom": "Ga24", "isotope": "Ga-69", "isotropic": 111.6, "principal_values": [91.4, 92.4, 150.9]}, {"atom": "N267", "isotope": "N-14", "isotropic": 31.2, "principal_values": [-1.2, -0.5, 95.3]}, {"atom": "Ga21", "isotope": "Ga-69", "isotropic": 33.6, "principal_values": [25.5, 28.1, 47.3]}, {"atom": "N6", "isotope": "N-14", "isotropic": 5.8, "principal_values": [-6.3, -5.6, 29.4]}], "localised_orbitals": [{"eV": 1.12, "spin": "down", "filling": 0.0, "share_on_the_near_atoms": 0.91, "largest_shares": {"N267": 0.47, "N6": 0.18}}], "included_correction_for_periodic_images_eV": 0.57, "near_atoms_angstrom": {"N267": [-0.97, 0.62, 0.65], "Si209": [-0.5, -1.17, 0.37], "O170": [0.93, -0.99, -0.33], "Si206": [1.97, 0.25, 0.06], "O160": [1.52, 1.62, -0.57], "Si179": [-1.81, 1.45, -0.73], "N6": [-1.09, 1.1, 1.92], "O162": [-1.62, -1.82, -0.49], "O249": [-0.85, 1.41, -1.99], "N5": [-0.28, -1.75, 1.98], "N11": [2.02, 0.42, 1.83], "Ga24": [0.77, 1.77, 2.53], "O164": [-3.15, 0.59, -0.68], "Ga21": [-1.68, -0.62, 2.78], "Ga23": [1.55, -1.34, 2.6], "O251": [3.23, -0.76, -0.36], "O216": [-1.91, 2.96, -0.19], "Ga169": [2.79, -2.9, -0.05], "N8": [2.79, -2.63, 1.87], "Ga22": [-2.4, 2.54, 2.52], "O171": [1.64, -4.22, -0.6], "O172": [4.54, -2.84, -0.43]}}, "change of HSE06's formation energy in a cell of twice the area, eV": -0.36, "higher_forms_without_the_electronic_search": {"r²SCAN": [{"eV_higher": 0.98, "net_spin_moment_mu_B": 1, "new_bonds_angstrom": {"N6–N267": 1.4, "Ga169–O251": 1.91, "O170–Si206": 1.68, "O171–Si209": 1.75, "Si179–N267": 1.78, "Si206–N267": 2.17}, "broken_bonds_angstrom": {"N6–Si179": 2.7, "Ga169–O170": 2.49}}]}}, {"charge": "+1", "formation_energy_eV": {"HSE06": 1.53, "HISS": 1.29, "r²SCAN": 2.34}, "in_HSE06": {"net_spin_moment_mu_B": 0, "atoms": [{"atom": "N267", "bonds_angstrom": {"N6": 1.477, "Si179": 1.749, "Si209": 1.769}, "bond_angles_degrees": [116.6, 116.8, 119.5], "iao_charge": -0.77}, {"atom": "N6", "bonds_angstrom": {"N267": 1.477, "Ga21": 1.945, "Ga24": 1.95, "Ga22": 1.989}, "bond_angles_degrees": [95.8, 104.7, 106.3, 107.6, 118.3, 124.8], "iao_charge": -0.55, "iao_charge_in_the_clean_stack": -0.87}, {"atom": "Si179", "bonds_angstrom": {"O164": 1.609, "O249": 1.612, "O216": 1.622, "N267": 1.749}, "bond_angles_degrees": [104.8, 105.1, 106.2, 108.4, 113.8, 117.8], "iao_charge": 1.73, "iao_charge_in_the_clean_stack": 1.71}, {"atom": "Ga169", "bonds_angstrom": {"O172": 1.807, "O171": 1.849, "N8": 1.954, "O251": 2.208}, "bond_angles_degrees": [75.7, 90.7, 100.0, 113.3, 121.2, 145.1], "iao_charge": 1.19, "iao_charge_in_the_clean_stack": 1.16}, {"atom": "O170", "bonds_angstrom": {"Si209": 1.627, "Si206": 1.672}, "bond_angles_degrees": [115.7], "iao_charge": -0.86, "iao_charge_in_the_clean_stack": -0.88}], "new_bonds_angstrom": {"N6–N267": 1.48, "Ga169–O251": 2.21, "O170–Si206": 1.67, "Si179–N267": 1.75, "Si209–N267": 1.77}, "broken_bonds_angstrom": {"N6–Si179": 2.75, "Ga169–O170": 2.49}, "largest_move_of_a_host_atom_angstrom": {"within 5 Å": 1.64, "beyond": 0.89}, "localised_orbitals": [{"eV": -0.11, "spin": "both", "filling": 1.0, "share_on_the_near_atoms": 0.87, "largest_shares": {"N267": 0.44, "N6": 0.17, "O164": 0.07}}], "included_correction_for_periodic_images_eV": 0.15, "near_atoms_angstrom": {"N267": [-0.87, 0.58, 0.63], "Si209": [-0.5, -1.14, 0.4], "O170": [0.97, -1.11, -0.29], "Si206": [1.92, 0.22, 0.07], "Si179": [-1.76, 1.37, -0.65], "O160": [1.62, 1.6, -0.63], "O162": [-1.6, -1.88, -0.46], "N6": [-1.05, 1.11, 2.0], "O249": [-0.84, 1.42, -1.97], "N5": [-0.29, -1.75, 2.02], "N11": [2.0, 0.42, 1.84], "Ga24": [0.71, 1.76, 2.52], "O164": [-3.15, 0.56, -0.73], "Ga21": [-1.68, -0.57, 2.77], "Ga23": [1.53, -1.33, 2.61], "O251": [3.23, -0.73, -0.35], "O216": [-1.93, 2.91, -0.16], "Ga169": [2.72, -2.86, -0.05], "N8": [2.78, -2.62, 1.89], "Ga22": [-2.38, 2.49, 2.51], "O171": [1.63, -4.24, -0.59], "O172": [4.49, -2.87, -0.41]}}, "change of HSE06's formation energy in a cell of twice the area, eV": -0.35}, {"charge": "0", "formation_energy_eV": {"HSE06": 4.19, "HISS": 4.17, "r²SCAN": 4.12}, "in_HSE06": {"net_spin_moment_mu_B": 1, "atoms": [{"atom": "N267", "bonds_angstrom": {"Si209": 1.733, "Si206": 1.747, "Si179": 1.754}, "bond_angles_degrees": [110.0, 123.1, 124.8], "iao_charge": -1.11}, {"atom": "N6", "bonds_angstrom": {"Ga22": 1.9, "Ga21": 1.908, "Ga24": 1.913}, "bond_angles_degrees": [115.7, 115.8, 121.0], "iao_charge": -0.6, "iao_charge_in_the_clean_stack": -0.87}, {"atom": "Si179", "bonds_angstrom": {"O249": 1.604, "O164": 1.613, "O216": 1.676, "N267": 1.754}, "bond_angles_degrees": [102.7, 103.2, 106.6, 107.8, 117.9, 119.2], "iao_charge": 1.73, "iao_charge_in_the_clean_stack": 1.71}], "new_bonds_angstrom": {"Si179–N267": 1.75, "Si206–N267": 1.75, "Si209–N267": 1.73}, "broken_bonds_angstrom": {"N6–Si179": 3.0}, "largest_move_of_a_host_atom_angstrom": {"within 5 Å": 0.97, "beyond": 0.73}, "hirshfeld_spins": {"N6": 0.7}, "hyperfine_couplings_MHz": [{"atom": "N6", "isotope": "N-14", "isotropic": 38.0, "principal_values": [-0.4, -0.3, 114.8]}, {"atom": "Ga22", "isotope": "Ga-69", "isotropic": -106.8, "principal_values": [-108.7, -108.3, -103.3]}, {"atom": "N267", "isotope": "N-14", "isotropic": 7.8, "principal_values": [3.4, 3.4, 16.6]}, {"atom": "N37", "isotope": "N-14", "isotropic": 4.8, "principal_values": [2.7, 2.7, 8.9]}], "localised_orbitals": [{"eV": -0.27, "spin": "up", "filling": 1.0, "share_on_the_near_atoms": 0.67, "largest_shares": {"N267": 0.34, "O170": 0.14, "O171": 0.09, "O158": 0.06}}, {"eV": -0.22, "spin": "down", "filling": 1.0, "share_on_the_near_atoms": 0.66, "largest_shares": {"N267": 0.33, "O170": 0.12, "O171": 0.07}}, {"eV": 2.3, "spin": "down", "filling": 0.0, "share_on_the_near_atoms": 0.8, "largest_shares": {"N6": 0.64}}], "included_correction_for_periodic_images_eV": 0.0, "near_atoms_angstrom": {"N267": [0.0, 0.0, 0.0], "Si209": [-0.23, -1.71, 0.19], "Si206": [1.7, 0.4, 0.15], "Si179": [-1.18, 1.1, -0.69], "O160": [1.75, 1.78, -0.58], "O170": [1.05, -2.37, -0.45], "O249": [-0.59, 1.41, -2.14], "O164": [-2.63, 0.38, -0.6], "N5": [-0.22, -1.87, 1.98], "N11": [1.98, 0.45, 1.92], "N6": [-1.08, 1.18, 2.3], "O162": [-1.62, -2.29, -0.31], "O216": [-1.36, 2.63, -0.02], "O251": [2.97, -0.61, -0.29], "Ga21": [-1.57, -0.63, 2.63], "Ga24": [0.72, 1.78, 2.58], "Ga23": [1.56, -1.37, 2.59], "Ga22": [-2.43, 2.47, 2.62]}}, "change of HSE06's formation energy in a cell of twice the area, eV": 0.0, "higher_forms_without_the_electronic_search": {"r²SCAN": [{"eV_higher": 0.26, "net_spin_moment_mu_B": 1, "new_bonds_angstrom": {"O170–Si206": 1.97, "Si179–N267": 1.73, "Si206–N267": 1.88, "Si209–N267": 1.73}, "broken_bonds_angstrom": {"N6–Si179": 2.96}}]}}, {"charge": "−1", "formation_energy_eV": {"HSE06": 5.9, "HISS": 6.28, "r²SCAN": 5.35}, "in_HSE06": {"net_spin_moment_mu_B": 0, "atoms": [{"atom": "N267", "bonds_angstrom": {"Si209": 1.713, "Si206": 1.717, "Si179": 1.758}, "bond_angles_degrees": [112.5, 122.0, 125.5], "iao_charge": -1.13}, {"atom": "N6", "bonds_angstrom": {"Ga22": 1.831, "Ga21": 1.842, "Ga24": 1.849}, "bond_angles_degrees": [114.6, 114.9, 118.2], "iao_charge": -0.93, "iao_charge_in_the_clean_stack": -0.87}, {"atom": "Si179", "bonds_angstrom": {"O164": 1.619, "O249": 1.624, "O216": 1.68, "N267": 1.758}, "bond_angles_degrees": [98.6, 99.3, 108.0, 108.7, 114.8, 126.9], "iao_charge": 1.73, "iao_charge_in_the_clean_stack": 1.71}], "new_bonds_angstrom": {"Si179–N267": 1.76, "Si206–N267": 1.72, "Si209–N267": 1.71}, "broken_bonds_angstrom": {"N6–Si179": 2.84}, "largest_move_of_a_host_atom_angstrom": {"within 5 Å": 0.99, "beyond": 0.71}, "localised_orbitals": [{"eV": 0.3, "spin": "both", "filling": 1.0, "share_on_the_near_atoms": 0.68, "largest_shares": {"N267": 0.32, "O170": 0.08, "N6": 0.08}}, {"eV": 1.32, "spin": "both", "filling": 1.0, "share_on_the_near_atoms": 0.79, "largest_shares": {"N6": 0.54, "N267": 0.14}}], "included_correction_for_periodic_images_eV": 0.11, "near_atoms_angstrom": {"N267": [0.06, -0.06, -0.1], "Si179": [-1.15, 1.1, -0.63], "Si209": [-0.21, -1.73, 0.18], "Si206": [1.7, 0.38, 0.13], "O160": [1.78, 1.78, -0.57], "O249": [-0.59, 1.39, -2.13], "O164": [-2.61, 0.4, -0.57], "O170": [1.04, -2.46, -0.44], "N5": [-0.22, -1.86, 1.98], "N6": [-1.1, 1.19, 2.22], "N11": [1.97, 0.45, 1.91], "O162": [-1.61, -2.3, -0.31], "O216": [-1.32, 2.69, -0.11], "O251": [2.98, -0.62, -0.3], "Ga21": [-1.55, -0.55, 2.61], "Ga24": [0.63, 1.75, 2.55], "Ga23": [1.55, -1.36, 2.58], "Ga22": [-2.39, 2.43, 2.62]}}, "change of HSE06's formation energy in a cell of twice the area, eV": 0.04}], "to_add_to_HSE06's_formation_energies_eV": {"with N from GaN that is in equilibrium with the element Ga": 1.12, "with O from amorphous SiO₂ that is in equilibrium with the element Si": -4.29}, "charges_tried_and_not_held": {"r²SCAN": {"+3": "a hole lay in the stack's own filled states, wholly or in part"}}, "agreement_of_the_functionals": {"formation_energies_of_one_sign": "5 of 5"}, "run_times": ["r²SCAN relaxation in our DFT code, 4 runs (266 atoms): 59 to 302 s each on 16 vCPUs (AMD EPYC).", "search of the defect's forms with the learned potential PET-MAD, 2 runs (266 atoms): 499 to 685 s each on 16 vCPUs (AMD EPYC).", "r²SCAN single point with a search for lower states in our DFT code (266 atoms): 203 s on 16 vCPUs (AMD EPYC).", "r²SCAN rough single points on the proposed forms in our DFT code, 3 runs (266 atoms): 177 to 193 s each on 16 vCPUs (AMD EPYC 9755, Intel Xeon 6975P-C).", "r²SCAN relaxation in our DFT code, 9 runs (266 atoms): 14 to 28 s each on one H100.", "relaxations with a learned potential, and not DFT, 8 runs (266 atoms): 3 to 13 s each on one shared H100.", "r²SCAN single point with a search for lower states in our DFT code, 4 runs (266 atoms): 13 to 16 s each on one H100.", "HSE06 relaxation in our DFT code (266 atoms): 371 s on 16 vCPUs (AMD EPYC).", "HSE06 single point with a search for lower states in our DFT code (266 atoms): 41 s on one H200.", "HSE06 relaxation in our DFT code, 10 runs (266 to 532 atoms): 16 to 93 s each on one H100.", "HSE06 single point with a search for lower states in our DFT code, 10 runs (266 atoms): 39 to 122 s each on one H100.", "HISS single point with a search for lower states in our DFT code, 5 runs (266 atoms): 56 to 72 s each on one H100.", "HISS single point with a search for lower states in our DFT code (266 atoms): 93 s on one H200.", "TASK single point with a search for lower states in our DFT code, 5 runs (266 atoms): 13 to 22 s each on one H100.", "TASK single point with a search for lower states in our DFT code (266 atoms): 142 s on 16 vCPUs (AMD EPYC).", "HSE06 relaxation in our DFT code (532 atoms): 36 s on one H200."]}